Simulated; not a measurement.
{"formula": "Ni2Zn3Ge", "space_group": "Fd-3m", "property": "surface energy and work function", "of": {"face": "(1 1 1)", "termination": "half a plane of Ge, with 3 Zn at 0.37 Å beneath it as cut"}, "method": {"name": "r²SCAN on a slab", "program": "dft", "known_error": "In our r²SCAN tests, work functions were 0.2 eV too low on average and up to 0.7 (37 faces of 16 crystals), and five elements' mean surface energies within 21% of measurement; compounds' are untested."}, "notes": ["The slab has no spin, so any moment that Ni would take up at the face is left out.", "The surface stress is rough: in our test on one face of a metal, it went from 0.8 to 1.9 N/m with the mesh and the thickness.", "The cut leaves half of one plane on each side, and a face that ends in a whole plane can have very different values.", "The cut breaks 35.9 Zn–Zn (2.80 to 2.87 Å), 12.0 Ni–Zn (2.47 Å), 6.0 Ni–Ge (2.36 Å) and 6.0 Zn–Ge (2.80 Å) bonds per nm², for the two new faces together.", "The slab is bare and stoichiometric. A learned potential (PET-OMat) chose its cut and starting positions, from which r²SCAN relaxed it. A reconstruction may have been missed, and no other thickness was tried."], "structure": {"origin_choice": 2, "cell": {"a": 10.756}, "sites": [["Ni", "32e", 0.2136, 0.2136, 0.2136], ["Zn", "48f", 0.441, 0.125, 0.125], ["Ge", "16c", 0, 0, 0]], "relaxed_in": "r²SCAN", "starting_structure": "a calculated one from the Materials Project", "slab": {"atoms": 96, "thickness_A": 12.4, "surface_cell": {"a": 7.61, "b": 13.17, "gamma": 90.0}}}, "values": {"surface_energy_J_per_m2": 1.47, "work_function_eV": 4.15, "tensile_surface_stress_averaged_over_directions_N_per_m": 1.4, "outer_atoms_move_out_from_slab_middle_A": {"Ge": 0.14}}, "ground_state": {"method": "r²SCAN", "program": "dft", "energy_above_hull_meV_per_atom": 13, "magnetic_order": "none"}, "notes_on_the_results": {"notes": ["Another cut of this face gives 1.43 J/m², as the mean of its two sides."]}, "run_times": {"this_property": ["The learned potential PET-OMat, first guess at the structure, which DFT may not use (24 atoms): 14 s on 4 vCPUs (AMD EPYC).", "The learned potential PET-OMat, screening and relaxations of candidate slabs, 4 runs: from 84 s (at most 112 atoms, 1 face) to 2.8 min (at most 139 atoms, 3 faces) on 16 vCPUs, summing to 9.8 min.", "r²SCAN relaxation in a fixed cell (48 atoms, 25 k-points, cell with vacuum, 4 steps): 5.0 min on 4 vCPUs (Intel Xeon Platinum 8175M).", "r²SCAN relaxation in a fixed cell (48 atoms, 25 k-points, cell with vacuum, 5 steps): 6 s on one H100 GPU.", "r²SCAN relaxation in a fixed cell, 5 runs (cell with vacuum): from 31 s (48 atoms, 25 k-points, 4 steps) to 3.0 min (72 atoms, 20 k-points, 5 steps) on 16 vCPUs (AMD EPYC), summing to 7.5 min.", "r²SCAN single point, 8 runs: from 42 s (48 atoms, 64 k-points, cell with vacuum) to 3.8 min (48 atoms, 440 k-points) on 16 vCPUs, summing to 17 min.", "r²SCAN single point, 3 runs: from 2.5 min (24 atoms, 704 k-points) to 5.3 min (24 atoms, 832 k-points) on 4 vCPUs, summing to 12 min.", "Together these used 10 vCPU-hours and 6 s of an H100.", "These runs were for 7 cuts of its faces together."]}}